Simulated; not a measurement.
{"property": "formation energy and charge levels of a defect in a 2D semiconductor or insulator", "host": "monolayer MoTe₂ (2H)", "formula": "MoTe2", "defect": "Cr on a site of Te", "symbol": "Cr_Te", "series": ["Atoms on a site of Te, in monolayer MoTe₂, with what is put in changing", "Monolayers with Cr on the site of an anion, with the host changing"], "method": "Plane-wave PAW DFT in our DFT code, on a free-standing monolayer that repeats only in its plane, with no symmetry and no vibrations. r²SCAN+rVV10 made 117 rough relaxations in a cell of 36 sites at one k-point, from different sites, remade bonds, random moves and net spins, and from the lowest neutral shapes among 120 relaxations in the learned potential PET-MAD and in another. r²SCAN+rVV10 relaxed the lowest few at each charge in the main cell of 108 sites at Γ, and HSE06, which has no dispersion here, relaxed the lowest few of those, and each charge's shape at the next. r²SCAN+rVV10 also tried HSE06's lowest. rev-vdW-DF2 relaxed only r²SCAN+rVV10's lowest, or failing that HSE06's. Each of these three functionals has its own lattice, which is held. Forces were brought under 0.025 eV/Å. The charges from −2 to +2 were tried. The screened hybrid is a single point on HSE06's structure. It is r²SCAN with a share of exact exchange that follows the sheet's calculated screening, from 5% at short range to 100% at long range. Spin–orbit coupling is only in the values that name it, which are single points with any moment along the normal. Each listed charge's lowest state in the main cell was tested by our DFT code's search for lower electronic states. A charged cell is corrected to a lone defect by our own form of the dielectric-slab correction (after Komsa and others, Phys. Rev. X 4, 031044), with r²SCAN+rVV10's static polarisabilities and the far atoms' potentials.", "lab_check_and_known_error": "This kind missed its lab check for levels, sites and ionisation energies, and passed it for the type of doping. The levels were measured by tunnelling in Mo and W dichalcogenides on substrates, while these sheets are free, and are themselves uncertain by 0.1 to 0.35 eV. With spin–orbit shifts added, HSE06's one-electron levels missed 21 measured depths by 0.30 eV on average (14% of the gap, against a mark of 10%), mostly by being shallower, and ordered 87% of clearly different pairs rightly. Its charge transition levels missed 12 by 0.29 eV (15%), the screened hybrid's by 0.27 (14%), and both ordered only 55% rightly. HSE06 had the measured type of doping in 24 of 26 cases, and the site, shape or spin in 10 of 14, some of them measured on thicker crystals, and two hosts' ionisation energies missed by 3% on average. Before doubtful measurements were set aside those were 25 of 29, 10 of 15 and, for three hosts, 6%. No formation energy was checked against a measurement. In r²SCAN+rVV10, and mostly in Mo and W dichalcogenides, a cell about twice as large moved formation energies and levels by 0.02 eV on average (under 1% of the mean energy or gap), though a shallow carrier's can move by 0.2. In that functional VASP repeated 49 formation energies to 0.02 eV on average (0.7% of their mean size), and 99 levels to under 0.01 eV (0.3% of the gap). In 59 cases from across this kind, a search with three times the starts found an HSE06 state that was over 0.1 eV lower (4% of a typical gap) at 10 of 195 charges, by up to 0.85 eV, though at none in a Mo or W dichalcogenide.", "definitions": "A defect counts as named while its guests stay near their sites and no other atom leaves its own by most of a bond. Other defects of the same atoms, such as swaps, weren't searched in full. Charge transition levels are thermodynamic, between the lowest shapes and spins found at each charge, and include the weakly screened energy of charging a sheet in vacuum. Of the band gaps, only the screened hybrid's and G₀W₀'s have that energy too, so a level just beyond another method's edge (a negative depth) can be inside a free sheet's gap. The screened hybrid's depths can be a few tenths of an eV too large, as its gap is mostly wider than G₀W₀'s and lacks spin–orbit coupling. A substrate or a dielectric would narrow the gap, and make donors and acceptors shallower. A carrier spreads over the cell if its mean weight on the outer half of the atoms is over 60% of that on all. A charge that is only such a carrier isn't counted, and a method that doesn't hold a charge has no value for its levels. A defect that is positive at mid-gap acts as a donor, and one that is negative as an acceptor, while a neutral one may still be a deep trap. There two charges are given where a level lies within 0.1 eV, and a neutral defect's spread carrier counts as given up. The screening length is 2π times the in-plane polarisability. One-electron levels are Kohn–Sham eigenvalues above that method's valence band, aligned by the far atoms with no charge correction. They're among the ten bands on either side of the last filled one, less those that spread over the cell. Without spin or spin–orbit coupling each holds two electrons. HSE06's solid reservoirs have r²SCAN+rVV10's cells, which are scaled to its own minimum unless they hold layers, chains or molecules. In a limit that is rich in one of the host's elements, the monolayer sets the other's, and no further compound is considered. A method in which the monolayer is unstable against its elements has no such limits. Heights count from the bent sheet, and nearest atoms are in Å from the defect's middle, with z along the normal. Moments are Hirshfeld's. A small v is a vacancy.", "notes": ["The functionals differ over magnetic metals, and HSE06 suits them least, so formation energies from metallic Cr are less sure, though the levels don't rest on that. In HSE06, r²SCAN+rVV10 and rev-vdW-DF2 that metal has 3.2, 2.4 and 0.7 μB, and a cohesion of 2.8, 3.7 and 4.3 eV an atom.", "Cr_Te(0) has opposed moments in HSE06, which favours them, so it may be a broken-symmetry stand-in for the true spin state. Its largest moment is 4.3 μB there, and 4.1 in r²SCAN+rVV10.", "Cr_Te(-1) has opposed moments in HSE06, which favours them, so it may be a broken-symmetry stand-in for the true spin state. Its largest moment is 4.2 μB there, and 3.9 in r²SCAN+rVV10.", "Cr_Te(-1) has its Cr 0.16 Å from the site in r²SCAN+rVV10, from which rev-vdW-DF2 starts, against HSE06's 0.03.", "At the charge +2, HSE06 didn't hold a further hole at the defect.", "In HSE06 the level to the charge -2 lies well inside the conduction band, and isn't listed."], "host_values": {"lattice_constants_Å": {"HSE06": [3.512], "r²SCAN+rVV10": [3.54], "rev-vdW-DF2": [3.538]}, "bonds_in_HSE06_Å": {"Mo–Te": [2.7]}, "band_gap_eV": {"HSE06": 1.57, "screened hybrid": 1.9, "r²SCAN+rVV10": 1.17, "rev-vdW-DF2": 1.11, "r²SCAN+rVV10 with spin–orbit coupling": 1.04, "G₀W₀ from r²SCAN, on HSE06's structure": 1.67}, "valence_band_from_the_vacuum_eV": {"HSE06": -5.22, "screened hybrid": -5.4, "r²SCAN+rVV10": -5.08, "rev-vdW-DF2": -5.08, "r²SCAN+rVV10 with spin–orbit coupling": -4.95}, "static_screening_length_in_r²SCAN+rVV10_Å": 67.6, "carriers_trapped_by_the_perfect_sheet": {"about": "In the same cells and methods, the sheet with no defect was searched for a pair of holes or of electrons that traps itself, from joined atoms and broken bonds, and in HSE06 for a single carrier, from a few distortions. A positive depth means that they are lower trapped than in the band, and a negative one that the state is metastable. No barrier to trapping was calculated, and none of this was checked against a measurement.", "states": [{"carriers": "an electron", "structure_in_HSE06": "No bond is made or broken. The largest moment is 0.78 μB, on Mo.", "transition": "(0/-1)", "below_the_conduction_band_eV": {"HSE06": -0.06, "screened hybrid": 0.02}}, {"carriers": "two electrons", "structure_in_HSE06": "No bond is made or broken. The largest moment is 0.80 μB, on Mo.", "transition": "(0/-2)", "below_the_conduction_band_eV": {"HSE06": -0.33, "screened hybrid": -0.24}}]}, "formation_energy_eV_per_formula_unit": {"HSE06": -1.0, "r²SCAN+rVV10": -0.66, "rev-vdW-DF2": -0.53}}, "formation_energy_when_neutral_eV": {"from bcc Cr and solid Te (P3_121)": {"HSE06": 2.77, "r²SCAN+rVV10": 3.26, "rev-vdW-DF2": 3.64}, "on the two limits": "They are lower bounds, since a guest's own compounds with the host's elements may form first, which can raise them by several eV.", "Mo-rich, with Cr from bcc Cr": {"HSE06": 2.27, "r²SCAN+rVV10": 2.93, "rev-vdW-DF2": 3.38}, "Te-rich, with Cr from bcc Cr": {"HSE06": 2.77, "r²SCAN+rVV10": 3.26, "rev-vdW-DF2": 3.64}}, "charge_with_the_Fermi_level_at_mid_gap": {"HSE06": "0 or -1", "screened hybrid": "0 or -1", "r²SCAN+rVV10": "0 or -1", "rev-vdW-DF2": "0"}, "charges_stable_within_the_gap": {"HSE06": [1, 0, -1], "screened hybrid": [1, 0, -1]}, "charge_transition_levels": [{"transition": "(+1/0)", "from_the_vacuum_eV": {"HSE06": -5.0, "screened hybrid": -4.99, "r²SCAN+rVV10": -5.05, "rev-vdW-DF2": -5.09, "r²SCAN+rVV10 with spin–orbit coupling": -5.02}, "above_the_valence_band_eV": {"HSE06": 0.21, "screened hybrid": 0.41, "r²SCAN+rVV10": 0.02, "rev-vdW-DF2": -0.01, "r²SCAN+rVV10 with spin–orbit coupling": -0.08}, "below_the_conduction_band_eV": {"HSE06": 1.36, "screened hybrid": 1.49, "r²SCAN+rVV10": 1.15, "rev-vdW-DF2": 1.11, "r²SCAN+rVV10 with spin–orbit coupling": 1.12}}, {"transition": "(0/-1)", "from_the_vacuum_eV": {"HSE06": -4.39, "screened hybrid": -4.35, "r²SCAN+rVV10": -4.41, "rev-vdW-DF2": -4.4, "r²SCAN+rVV10 with spin–orbit coupling": -4.39}, "above_the_valence_band_eV": {"HSE06": 0.83, "screened hybrid": 1.05, "r²SCAN+rVV10": 0.67, "rev-vdW-DF2": 0.68, "r²SCAN+rVV10 with spin–orbit coupling": 0.55}, "below_the_conduction_band_eV": {"HSE06": 0.74, "screened hybrid": 0.85, "r²SCAN+rVV10": 0.51, "rev-vdW-DF2": 0.43, "r²SCAN+rVV10 with spin–orbit coupling": 0.48}}], "agreement_of_the_methods": "HSE06, r²SCAN+rVV10 and rev-vdW-DF2 agree on the sign of the formation energy from the elements, and span 0.87 eV, or 24% of the largest. HSE06, screened hybrid, r²SCAN+rVV10 and rev-vdW-DF2 agree on its charge at mid-gap, though a level lies close to there. From the vacuum, the 4 functionals' (+1/0) levels span 0.10 eV, or 6% of HSE06's gap. From the vacuum, the 4 functionals' (0/-1) levels span 0.06 eV, or 4% of HSE06's gap.", "states": [{"charge": 1, "method": "HSE06", "net_spin_μB": 5, "structure": "One Cr lies 0.27 Å outwards from a site of Te, with 3 Mo at 2.87 Å.", "largest_moments_μB": ["Cr 4.37", "Mo 0.07", "Mo 0.07", "Mo 0.07"], "Bader_charges_e": ["Cr +0.56"], "one_electron_levels_in_the_gap_eV": {"HSE06": ["1.19 (×2): up, empty, 60% on Mo, 24% on Te, 16% on Cr", "0.92 (×2): down, empty, 65% on Mo, 28% on Te, 7% on Cr"], "r²SCAN+rVV10 with spin–orbit coupling": ["0.38 (×2): empty", "0.72 (×2): empty"]}, "charge_correction_eV": 0.68, "nearest_atoms": ["Cr 0.00 0.00 1.98", "Mo 0.00 -1.93 -0.14", "Mo 1.67 0.97 -0.14", "Mo -1.67 0.97 -0.14", "Te 1.70 -2.94 1.72", "Te 3.40 0.00 1.72", "Te 1.70 2.94 1.72", "Te -1.70 -2.94 1.72", "Te -3.39 0.00 1.72", "Te -1.70 2.94 1.72", "Te 0.00 0.00 -1.99"], "next_states_found": [{"higher_by_eV": {"HSE06": 0.24}, "net_spin_μB": 3, "structure": "One Cr lies 0.05 Å outwards and 0.28 Å sideways from a site of Te, with 3 Mo at 2.73 (×2) and 2.93 Å and 2 Te at 3.19 Å. Its moments are opposed (a broken-symmetry state), so this isn't a true gap between multiplets."}, {"higher_by_eV": {"HSE06": 0.47}, "net_spin_μB": 1, "structure": "One Cr lies 0.20 Å inwards from a site of Te, with 3 Mo at 2.70 Å. Its moments are opposed (a broken-symmetry state), so this isn't a true gap between multiplets."}]}, {"charge": 0, "method": "HSE06", "net_spin_μB": 4, "structure": "One Cr lies 0.12 Å outwards and 0.21 Å sideways from a site of Te, with 3 Mo at 2.76 (×2) and 2.90 Å and 2 Te at 3.23 Å.", "largest_moments_μB": ["Cr 4.27", "Mo -0.65", "Mo -0.65", "Mo 0.47", "Mo 0.28", "Mo 0.06", "Mo 0.06"], "Bader_charges_e": ["Cr +0.54"], "one_electron_levels_in_the_gap_eV": {"HSE06": ["1.34: up, empty, 63% on Mo, 21% on Te, 15% on Cr", "1.54: up, empty, 61% on Mo, 28% on Te, 11% on Cr", "0.09: down, filled, 63% on Mo, 33% on Te, 5% on Cr", "1.10: down, empty, 66% on Mo, 26% on Te, 7% on Cr"], "r²SCAN+rVV10 with spin–orbit coupling": ["0.04: filled", "0.54: empty", "0.88: empty", "1.03: empty"]}, "nearest_atoms": ["Cr 0.00 0.00 1.83", "Mo 1.85 1.08 -0.12", "Mo 0.23 -1.90 -0.16", "Mo -1.54 1.16 -0.16", "Te -1.51 -2.84 1.71", "Te -3.22 0.12 1.71", "Te 3.57 0.09 1.72", "Te 1.86 3.06 1.72", "Te -1.53 3.09 1.73", "Te 1.90 -2.86 1.73", "Te 0.16 0.10 -1.95"], "next_states_found": [{"higher_by_eV": {"HSE06": 0.25}, "net_spin_μB": 2, "structure": "One Cr lies 0.11 Å inwards and 0.08 Å sideways from a site of Te, with 3 Mo at 2.70 (×2) and 2.77 Å. Its moments are opposed (a broken-symmetry state), so this isn't a true gap between multiplets."}, {"higher_by_eV": {"HSE06": 0.35}, "net_spin_μB": 6, "structure": "One Cr lies 0.26 Å outwards and 0.05 Å sideways from a site of Te, with 3 Mo at 2.81 and 2.94 (×2) Å."}]}, {"charge": -1, "method": "HSE06", "net_spin_μB": 3, "structure": "One Cr lies on a site of Te, with 3 Mo at 2.75 Å.", "largest_moments_μB": ["Cr 4.16", "Mo -0.71", "Mo -0.71", "Mo -0.71", "Mo 0.29", "Mo 0.29", "Mo 0.29"], "Bader_charges_e": ["Cr +0.51"], "one_electron_levels_in_the_gap_eV": {"HSE06": ["0.13 (×2): up, filled, 73% on Mo, 23% on Te", "0.13 (×2): down, filled, 60% on Mo, 34% on Te, 6% on Cr"], "r²SCAN+rVV10 with spin–orbit coupling": ["0.11 (×3): filled", "0.15: filled"]}, "charge_correction_eV": 0.62, "nearest_atoms": ["Cr 0.00 0.00 1.68", "Mo 0.00 -2.04 -0.15", "Mo 1.77 1.03 -0.15", "Mo -1.78 1.03 -0.15", "Te 1.72 -2.95 1.72", "Te -1.72 -2.95 1.72", "Te 3.42 0.00 1.73", "Te -1.71 2.98 1.73", "Te 1.71 2.98 1.73", "Te -3.43 0.00 1.73", "Te 0.00 0.01 -1.89"], "next_states_found": [{"higher_by_eV": {"HSE06": 0.5}, "net_spin_μB": 5, "structure": "One Cr lies 0.09 Å outwards and 0.22 Å sideways from a site of Te, with 3 Mo at 2.75 (×2) and 3.02 Å and 2 Te at 3.23 Å. Its moments are opposed (a broken-symmetry state), so this isn't a true gap between multiplets."}, {"higher_by_eV": {"HSE06": 0.61}, "net_spin_μB": 1, "structure": "One Cr lies 0.07 Å inwards from a site of Te, with 3 Mo at 2.71 (×2) and 2.76 Å. Its moments are opposed (a broken-symmetry state), so this isn't a true gap between multiplets."}]}], "lowest_neutral_shapes_of_the_search": [{"method": "r²SCAN+rVV10, roughly, in the small cell", "above_the_lowest_eV": 0.0, "net_spin_μB": 4, "structure": "One Cr lies 0.35 Å sideways from a site of Te, with 3 Mo at 2.69 (×2) and 2.92 Å and 2 Te at 3.13 Å."}, {"method": "r²SCAN+rVV10, roughly, in the small cell", "above_the_lowest_eV": 0.46, "net_spin_μB": 6, "structure": "One Cr lies 0.19 Å outwards and 0.07 Å sideways from a site of Te, with 3 Mo at 2.81, 2.83 and 2.93 Å."}, {"method": "r²SCAN+rVV10, roughly, in the small cell", "above_the_lowest_eV": 1.23, "net_spin_μB": 2, "structure": "One Mo lies 0.35 Å from the sheet's middle plane, in a hollow, with 1 Cr at 2.55 Å, 3 Mo at 2.57, 2.74 and 3.57 Å and 6 Te at 2.66, 2.71, 2.77, 2.94, 2.97 and 3.20 Å. One Cr lies 1.00 Å along the normal and 1.25 Å sideways from a site of Mo, with 3 Mo at 2.55, 2.75 and 2.98 Å and 4 Te at 2.62, 2.76 (×2) and 3.14 Å. From it, that site's other neighbours are 2 Te at 3.74 and 4.60 Å. A site of Te is empty, and around it Mo–Mo is 3.12 Å, against 3.54 Å in the perfect sheet. Those two sites are 2.72 Å apart. Of the host's atoms, these have drawn together: Mo–Mo from 3.54 to 3.12 Å. The sheet bends by 0.2 Å across the cell."}, {"method": "r²SCAN+rVV10, roughly, in the small cell", "above_the_lowest_eV": 1.34, "net_spin_μB": 4, "structure": "One Mo lies 0.09 Å from the sheet's middle plane, in a hollow, with 2 Mo at 2.64 Å and 7 Te at 2.70 (×4), 2.89, 2.93 and 3.44 Å. One Cr lies 0.28 Å inwards and 1.04 Å sideways from a site of Te, with 3 Mo at 2.65 (×2) and 3.36 Å and 3 Te at 2.67 and 2.79 (×2) Å. A site of Mo is empty, and around it Te–Te is 3.64 (×2), 3.66 (×2), 3.74 and 3.89 Å, against 3.54 and 3.59 Å in the perfect sheet. Those two sites are 2.72 Å apart. Of the host's atoms, these have drawn together: Mo–Mo from 3.54 to 3.13 Å (×2) and Mo–Mo from 3.54 to 3.18 Å (×2)."}], "run_times": ["r²SCAN+rVV10 single point in our DFT code (36 atoms): 14 s on 4 vCPUs (AMD EPYC).", "r²SCAN+rVV10 rough relaxations of the search, up to eight in turn, in our DFT code, 24 runs (36 atoms): 92 to 1,797 s each on 4 vCPUs (AMD EPYC, Intel Xeon).", "relaxations with a learned potential, and not DFT (36 atoms): 3 s on one shared H100.", "relaxations with the learned potential PET-MAD, and not DFT (36 atoms): 113 s on 16 vCPUs (AMD EPYC).", "r²SCAN+rVV10 single point in our DFT code, 6 runs (108 atoms): 43 to 364 s each on 16 vCPUs (AMD EPYC, AMD EPYC 9755, Intel Xeon).", "r²SCAN+rVV10 relaxation in our DFT code, 18 runs (108 atoms): 166 to 1,130 s each on 16 vCPUs (AMD EPYC, AMD EPYC 9755, Intel Xeon).", "HSE06 single point in our DFT code (108 atoms): 14 s on one H100.", "HSE06 relaxation in our DFT code, 8 runs (108 atoms): 391 to 1,841 s each on 16 vCPUs (AMD EPYC, Intel Xeon).", "HSE06 relaxation in our DFT code, 13 runs (108 atoms): 23 to 76 s each on one H100.", "HSE06 search for a lower electronic state in our DFT code, 4 runs (108 atoms): 58 to 196 s each on one H100.", "r²SCAN+rVV10 search for a lower electronic state in our DFT code, 4 runs (108 atoms): 632 to 4,327 s each on 16 vCPUs (AMD EPYC, Intel Xeon).", "screened hybrid single point in our DFT code (108 atoms): 31 s on one H200.", "screened hybrid single point with a search for a lower electronic state in our DFT code, 4 runs (108 atoms): 133 to 160 s each on one H100.", "rev-vdW-DF2 single point in our DFT code (108 atoms): 26 s on 16 vCPUs (AMD EPYC).", "rev-vdW-DF2 relaxation with a search for a lower electronic state in our DFT code, 4 runs (108 atoms): 325 to 768 s each on 16 vCPUs (AMD EPYC, AMD EPYC 9755, Intel Xeon).", "r²SCAN+rVV10 spin–orbit single point in our DFT code (108 atoms): 15 s on one H200.", "r²SCAN+rVV10 spin–orbit single point with a search for a lower electronic state in our DFT code, 4 runs (108 atoms): 55 to 80 s each on one H100."]}